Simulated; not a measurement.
{"formula": "PaTcO5", "space_group": "C2/c", "property": "electric field gradients and quadrupole couplings", "method": {"name": "r²SCAN", "program": "dft", "known_error": "In our tests on 74 crystals, none a known magnet or with a U, 83 quadrupole couplings lay typically 10% from the measured ones, but small ones can be far off, and in four salts with nearly degenerate d orbitals Fe's Mössbauer splittings were mostly 1.6 to 3 times too large."}, "notes": ["The gradients are for atoms at rest. Vzz is the tensor's principal value of largest size. A coupling is the size of eQVzz/h, for the isotope's tabulated quadrupole moment Q (Stone, IAEA, INDC(NDS)-0833, 2021). A site's number counts its element's sites in the structure's order.", "Spin–orbit coupling is left out, which can move the gradients at and beside Pa. In our tests it moved some heavy elements' by next to nothing, and Bi's in Bi₂Se₃ by over half.", "The gradients are those of the magnetic state, whose order, uneven filling of the orbitals or slight distortion can give a site a gradient or an asymmetry that the structure's symmetry forbids. Where it makes a site's atoms differ, the largest is given. An NQR line leaves out the hyperfine field of that order, which would split it.", "The remaining notes are on the crystal's structure and ground state.", "Few compounds of Pa have been made, so a missing competing phase is likelier than usual.", "Without a U, r²SCAN can turn an insulating oxide or halide with moments into a metal.", "r²SCAN can give a metal moments that are too large, or that the real one lacks, and can choose the wrong order."], "caution": "Some of these results are doubtful; see the notes after them.", "structure": {"cell": {"a": 8.758, "b": 6.445, "c": 7.49, "beta": 115.13}, "sites": [["Pa", "4e", 0, 0.4561, 0.25], ["Tc", "4a", 0, 0, 0], ["O", "4e", 0, 0.0831, 0.25], ["O", "8f", 0.0123, 0.2995, 0.9676], ["O", "8f", 0.2407, 0.023, 0.6239]], "relaxed_in": "r²SCAN", "starting_structure": "a calculated one from the Alexandria database"}, "values": {"sites": {"Pa": {"Vzz_1e21_V_per_m2": null}, "Tc": {"Vzz_1e21_V_per_m2": -1.86, "asymmetry": 0.89, "isotope": "99Tc", "quadrupole_coupling_size_MHz": 5.82, "highest_NQR_line_MHz": 0.904}, "O1": {"Vzz_1e21_V_per_m2": 5.06, "asymmetry": 0.01, "Vzz_axis": "along c", "isotope": "17O", "quadrupole_coupling_size_MHz": 3.13, "highest_NQR_line_MHz": 0.94}, "O2": {"Vzz_1e21_V_per_m2": 3.66, "asymmetry": 0.5, "Vzz_axis": "towards a neighbouring Tc", "isotope": "17O", "quadrupole_coupling_size_MHz": 2.26, "highest_NQR_line_MHz": 0.65}, "O3": {"Vzz_1e21_V_per_m2": 3.52, "asymmetry": 0.19, "Vzz_axis": "along its bonds to Pa and Tc", "isotope": "17O", "quadrupole_coupling_size_MHz": 2.18, "highest_NQR_line_MHz": 0.648}}}, "ground_state": {"method": "r²SCAN", "program": "dft", "energy_above_hull_meV_per_atom": 46, "magnetic_order": "ferromagnetic"}, "notes_on_the_results": {"notes": ["In 10²¹ V/m², Vzz comes out as +16.5 (asymmetry 0.94) at Pa. That isn't given as a value, since the f shell may be partly filled, and this calculation can't be relied on for which of its orbitals are filled.", "By Löwdin's projections, O1's p orbital along the axis of Vzz holds 1.54 electrons, and the two across it 1.66 each on average; O2's p orbital along the axis of Vzz holds 1.55 electrons, and the two across it 1.64 each on average; O3's p orbital along the axis of Vzz holds 1.51 electrons, and the two across it 1.62 each on average. These counts move charge from anions to cations, so they compare only between sites with like neighbours, and to about 0.03 electron. In our tests an imbalance of under 0.2 electron followed the gradient poorly.", "At Tc, a coarser mesh of k-points may change the gradient by up to a quarter, or by 0.04 × 10²¹ V/m² where it is small.", "Where the asymmetry is near 1, Vzz's sign and axis say little."]}, "run_times": {"this_property": ["r²SCAN single point with electric field gradients, 2 runs (14 atoms, spin-polarised): 62 s (486 k-points) and 3.6 min (1,080 k-points) on 16 vCPUs (Intel Xeon).", "r²SCAN single point (14 atoms, 768 k-points, spin-polarised): 2.0 min on 16 vCPUs (AMD EPYC).", "Together these used 1.8 vCPU-hours."]}}